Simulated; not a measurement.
{"formula": "Cs2HfTe3O12", "space_group": "R-3m", "property": "spin–orbit splittings at the band edges", "method": {"name": "r²SCAN with spin–orbit coupling", "program": "dft", "known_error": "In our tests on 11 semiconductors with no atom heavier than tellurium, r²SCAN's split-off energies were typically 5% under the measured ones (in Carrier and Wei, arXiv:cond-mat/0403409), while its gaps are usually too narrow, and its spin splittings have had only one test against measurement (Sakano et al., arXiv:1205.3005)."}, "notes": ["The bands, and so the gap, were made self-consistent with spin–orbit coupling, with no atom moved.", "The crystal has an inversion, which with time reversal keeps every level twofold, so no band's spins are split.", "Coordinates of k are in the reciprocal axes of the conventional cell.", "The remaining notes are on the crystal's structure and ground state.", "The gap in r²SCAN is typically 20 to 30% too narrow, by our tests."], "structure": {"cell": {"a": 7.255, "c": 18.166}, "sites": [["Cs", "6c", 0, 0, 0.3737], ["Hf", "3a", 0, 0, 0], ["Te", "9d", 0.5, 0, 0.5], ["O", "18h", 0.1304, 0.8696, 0.1882], ["O", "18h", 0.1331, 0.8669, 0.9337]], "relaxed_in": "r²SCAN", "starting_structure": "a calculated one from the Alexandria database"}, "values": {"r²SCAN_gap_without_the_coupling_eV": 2.34, "r²SCAN_gap_with_the_coupling_eV": 2.35, "valence_top_at": "near k = (0.17, 0, 1.42)", "conduction_bottom_at": "Γ", "valence_spin_splitting_meV": 0, "valence_spin_splitting_coefficient_α_eV_Å": 0, "conduction_spin_splitting_meV": 0, "conduction_spin_splitting_coefficient_α_eV_Å": 0}, "ground_state": {"method": "r²SCAN", "program": "dft", "energy_above_hull_meV_per_atom": 0, "magnetic_order": "none"}, "notes_on_the_results": {"notes": ["Without the coupling, neither edge is a threefold level that lies clear of the other bands, so no split-off energy is given."]}, "run_times": {"this_property": ["r²SCAN+SOC single point with band energies (18 atoms, 50 k-points, with a search for the band edges over many further k-points): 26 s on 16 vCPUs (Intel Xeon)."]}}